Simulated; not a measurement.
{"formula": "Sr2YMoO6", "space_group": "P2_1/c", "property": "magnetic ground state among collinear orders", "method": {"name": "r²SCAN+U (U = 2.7 eV on Mo)", "program": "dft", "known_error": "On oxides and halides with a U in our tests, it told rightly whether a magnet has a net moment or is an antiferromagnet in 158 of 184, missed measured ordered moments by 0.3 μB on average, and gave an order to 10 of 11 that really have none. Its competing phases and elements may have used one too. Put on one zero, their energies agreed within 0.13 meV per atom in nine of ten, but about one magnetic run in fifty ended in another state."}, "notes": ["The moments are spins alone, and a site's is that within a sphere whose radius is about 0.4 of its atom's shortest bond. That holds only a third to three quarters of a 4d or 5d ion's spin.", "The gap in r²SCAN+U may be too narrow, but a U on Mo or W can also open a gap in a crystal that is really a metal.", "A U can give moments to a compound with one d electron that really has none, as it does the metal SrVO₃, and VO₂, whose ions really pair."], "caution": "Some of these results are doubtful; see the notes after them.", "values": {"magnetic_order": "ferromagnetic", "kind_of_order_is_decided_in_this_method": true, "net_moment_μB_per_formula_unit": 1.0, "magnetisation_T": 0.084, "site_moments_μB": {"Mo": 0.54}, "list_of_orders": [{"order": "parallel spins", "energy_meV_per_magnetic_atom": 0}, {"order": "spins opposed in all of the Mo–Mo pairs at 5.77 Å, none at 5.80 Å and 2/3 at 5.84 Å", "energy_meV_per_magnetic_atom": 1.2}, {"order": "spins opposed in all of the Mo–Mo pairs at 5.77 Å, all at 5.80 Å and none at 5.84 Å", "energy_meV_per_magnetic_atom": 2.1}, {"order": "spins opposed in half of the Mo–Mo pairs at 5.77 Å, 3/4 at 5.80 Å and 1/3 at 5.84 Å", "energy_meV_per_magnetic_atom": 2.5}]}, "structure": {"cell": {"a": 5.769, "b": 5.834, "c": 10.036, "beta": 124.49}, "sites": [["Sr", "4e", 0.2569, 0.0378, 0.7522], ["Y", "2a", 0, 0, 0], ["Mo", "2d", 0.5, 0, 0.5], ["O", "4e", 0.1888, 0.021, 0.2637], ["O", "4e", 0.2647, 0.6875, 0.035], ["O", "4e", 0.3481, 0.219, 0.0414]], "relaxed_in": "r²SCAN+U (U = 2.7 eV on Mo)", "starting_structure": "a calculated one from the Alexandria database"}, "ground_state": {"method": "r²SCAN+U", "program": "dft", "energy_above_hull_meV_per_atom": 0}, "notes_on_the_results": {"notes": ["By their coarse meshes of k-points, the list's energies can be several meV off.", "This is the lowest state found from ten collinear starts. The list's distances and energies, per Mo, are from rougher runs with fewer k-points, on the structure relaxed from parallel spins. With the full k-points, and relaxed only where that promised a gain, the best other state lies 1.2 meV per Mo higher. The list leaves out further states, from +2.5 up.", "The electrons with a U may settle in several states, and this is the lowest that a search found in this cell."]}}